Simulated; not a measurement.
{"film": "amorphous In–Ga–Zn oxide (In:Ga:Zn = 1:3:6)", "defect": "an oxygen vacancy", "method": "Plane-wave PAW DFT in VASP 6.6.1, with the potentials In_d, Ga_d_GW, Zn, O and H, at 450 eV, in a periodic amorphous cell of about 72 metal atoms, made self-consistent at the one k-point (¼, ¼, ¼). Each run begins with a rough one in PBEsol, which in a charged cell gives a BRMIX warning, as it starts from neutral atoms. Every run is a single point at a structure that r²SCAN relaxed in our DFT code, in a cell that a learned potential had quenched. A defect's structure is a minimum from a search about one site. It needn't be the lowest there, nor its charge the stable one. The cell has one defect for about 100 O, and a uniform background cancels any charge. Its O are matched to the perfect film's by the least movement, which also names any vacant site, and a distance from the defect is from the nearest of that site and its H. r²SCAN and LAK are meta-GGAs, and HSE06 is a screened hybrid. A quadrupole coupling, as NMR sees it, is C_Q = eQV_zz/h, where V_zz is the largest principal value in size of the electric field gradient at the nucleus, with the atoms at rest and no spin. η is that tensor's asymmetry, from 0 to 1, and near 1 the sign of C_Q means little. Q is 2.85783 for ²H, −25.58 for ¹⁷O, 772 for ¹¹⁵In, 107 for ⁷¹Ga and 122 for ⁶⁷Zn, in mb (Pyykkö, Mol. Phys. 116, 1328, 2018), the last good to 8%. The cores are frozen, so their polarisation is left out. The atoms described are any H, any hydroxyl's O, the nearest metal to any H on metal and, where electrons are trapped, the nearby metal or pair of metals whose spheres gain most s electrons in r²SCAN. Beside an H, those must also match the metals that hold the electrons in our DFT code. If that leaves no O or no metal, the most changed one is added, which is that within 4 Å whose 1s level the defect moves most, up or down. In, Ga and Zn count as bonded to O within 2.65, 2.35 and 2.5 Å, and to H within 2.45, 2.2 and 2.25, and H to O within 1.3.", "film's_making": "The film is modelled by 8 cubic, periodic and stoichiometric cells of 154 atoms, with no surface and no hydrogen of their own. A learned potential cooled each from a melt, at 10 K/ps from 1,900 to 700 K, at no pressure. r²SCAN relaxed the cells to zero pressure, though a cube keeps a shear stress of about 1 GPa, and aged them: it put a vacancy (neutral, and +2) or a proton at each O, or a hydride beside each metal atom, relaxed, undid that and relaxed again, and kept any form that was over 0.04 eV lower with no O–O or metal–metal bond. A wider search can still find lower ones. A sputtered or ALD film isn't made so, and its structure may differ.", "known_errors": "Against PySCF's r²SCAN with all electrons in 11 small molecules, the gradients at In, Ga and Zn were on average 10 to 12% too small with the usual potentials, and 2 to 4% with semicore ones, which free the next s and p shells. With either they were about 4% too small at O, and 3% too large at H. In four cells of amorphous InGaZnO₄, semicore potentials raised In's by 10%, Ga's by 9% and Zn's by 4%. No value here is corrected for that. In five defects' cells with the usual potentials, a cutoff of 600 eV or four k-points moved an element's in r²SCAN by under 1% on average. No larger cell was tried, and no second code has repeated a film.", "lab_check": "Against seven measured couplings of Zn, Ga and O in crystalline oxides and hydroxides, r²SCAN's median miss was 20%, which misses our bar of 15%, LAK's 20% and HSE06's 18%. r²SCAN's were 20 to 26% too small at three Ga, 43% at the one Zn, and up to 17% too large at three O. With semicore potentials, which we tried afterwards, its median miss was 18%. We found none at In or H, or in a film.", "series": "Quadrupole couplings: oxygen vacancies in amorphous In–Ga–Zn oxide (In:Ga:Zn = 1:3:6)", "cell": {"name": "cell 4, site 108", "atoms_with_no_defect": "In7 Ga21 Zn42 O84", "side_Å": 12.47, "film's_density_g/cm³": 5.44}, "charge": "+2", "metals_about_the_vacant_site_in_the_perfect_film": "InGa2Zn", "atoms_within_4_Å_of_the_defect_or_described_below,_by_their_numbers_in_this_cell,_xyz_in_Å": "the vacant site: 0.00 0.00 0.00; Zn 37: -2.29 0.30 0.16; In 0: 1.06 1.91 1.39; O 126: 0.32 2.40 -1.03; O 97: 2.47 0.97 0.30; O 73: -0.12 -2.58 1.00; Ga 20: 0.94 -2.60 -0.48; Ga 12: 0.11 1.35 -2.51; O 135: -2.49 -1.44 -0.56; O 93: 0.11 -2.20 -2.05; O 147: -1.37 0.22 -2.70; Ga 21: -1.54 -1.51 -2.19; O 122: 0.41 0.85 3.00; O 124: -2.46 0.84 1.93; O 103: 2.63 -1.81 -0.63; O 82: -2.53 1.87 -0.89; O 114: 1.38 0.21 -3.17; Zn 32: -1.28 0.09 3.23; Zn 54: -1.98 -3.07 0.50; Zn 57: 3.62 -0.55 0.80; Zn 35: -1.30 3.52 -0.50; O 139: -0.29 3.52 1.47; Zn 62: 3.13 2.20 -1.03", "about_this_form": ["A wider search in r²SCAN has since found a lower form at this site and charge."], "nuclei": [{"nucleus": "¹⁷O of atom 73", "is": "the most changed O within 4 Å", "neighbours_(and_how_many_O_each_metal_has)": "Ga at 1.82 Å (4 O), Zn at 1.95 Å (4 O), Zn at 1.99 Å (4 O)", "from_the_defect_Å": 2.77, "in_the_perfect_film": "Ga at 1.87 Å (4 O), Zn at 1.95 Å (4 O), Zn at 2.10 Å (4 O), Zn at 2.11 Å (4 O)", "moved_from_there_Å": 0.22, "in_the_perfect_film_in_r²SCAN": {"C_Q_MHz": -3.26, "η": 0.43}, "C_Q_MHz": {"r²SCAN": -3.43, "LAK": -3.25, "HSE06": -3.53}, "η": {"r²SCAN": 0.95, "LAK": 0.9, "HSE06": 0.95}}, {"nucleus": "⁶⁷Zn of atom 37", "is": "the most changed metal within 4 Å", "neighbours": "O at 1.85, 1.90 and 1.91 Å; nearest metal Zn at 2.97 Å", "from_the_defect_Å": 2.32, "in_the_perfect_film": "O at 1.87, 1.97, 1.98 and 2.02 Å; nearest metal Ga at 3.02 Å", "moved_from_there_Å": 0.35, "in_the_perfect_film_in_r²SCAN": {"C_Q_MHz": -15.4, "η": 0.93}, "C_Q_MHz": {"r²SCAN": 57.7, "LAK": 58.6, "HSE06": 58.2}, "η": {"r²SCAN": 0.14, "LAK": 0.13, "HSE06": 0.15}}], "other_atoms_within_4_Å": {"columns": "the atom (and its neighbours), its distance from the defect in Å, C_Q in MHz in the perfect film in r²SCAN, the same here in r²SCAN, LAK and HSE06, and η here in r²SCAN", "rows": ["In 0 (5 O, was 6 O) 2.59 356 362 357 386 0.81", "O 126 (InGaZn2) 2.63 -2.07 -3.55 -3.38 -3.72 0.27", "O 97 (InZn2) 2.67 6.03 5.99 5.64 6.20 0.42", "Ga 20 (4 O) 2.81 -8.7 24.6 24.7 25.6 0.58", "Ga 12 (4 O) 2.86 -23.9 -20.0 -20.0 -20.9 0.52", "O 135 (InGaZn2) 2.93 2.15 1.99 1.86 2.05 0.64", "O 93 (Ga2Zn) 3.01 5.15 5.36 5.05 5.51 0.56", "O 147 (Ga2Zn, was Ga2Zn2) 3.04 3.53 4.42 4.18 4.58 0.96", "Ga 21 (4 O) 3.07 6.5 9.6 9.6 9.9 0.92", "O 122 (InZn2) 3.14 -3.72 4.30 3.96 4.47 0.85", "O 124 (GaZn2) 3.24 4.98 4.59 4.31 4.77 0.66", "O 103 (In2GaZn) 3.26 -3.53 -3.36 -3.27 -3.42 0.94", "O 82 (Zn4) 3.27 0.99 -1.50 -1.52 -1.51 0.97", "O 114 (InGaZn) 3.46 6.22 6.63 6.26 6.81 0.53", "Zn 32 (4 O) 3.48 36.8 40.2 40.8 41.0 0.45", "Zn 54 (4 O) 3.69 22.1 12.0 12.3 12.3 0.45", "Zn 57 (4 O) 3.75 43.1 42.0 43.1 42.4 0.11", "Zn 35 (5 O) 3.78 21.7 25.9 26.5 26.2 0.51", "O 139 (InGaZn2) 3.83 3.56 3.74 3.52 3.91 0.38", "Zn 62 (4 O) 3.96 -22.3 -20.0 -20.4 -21.0 0.94"]}, "run_times": ["r²SCAN ground state, with core levels and field gradients, in VASP, 2 runs (153 to 154 atoms): 477 to 820 s each on 16 vCPUs (AMD EPYC, Intel Xeon).", "LAK ground state, with core levels and field gradients, in VASP (153 atoms): 734 s on 16 vCPUs (AMD EPYC).", "HSE06 ground state, with core levels and field gradients, in VASP (153 atoms): 1,897 s on 16 vCPUs (AMD EPYC)."]}